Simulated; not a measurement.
{"formula": "PdCrTe4", "space_group": "P2/m", "property": "magnetic moments under pressure", "method": {"name": "r²SCAN+rVV10, from cells of slightly less and more volume with the shape and atoms relaxed, at 0 K", "program": "dft", "known_error": "In our tests of r²SCAN on three strongly magnetic metals, the net moment's fall with pressure was within 12% of the measured one in two of them, but three times too small in YFe₂, and in 29 crystals whose d ln m/d ln V was 1 or more, another meta-GGA found no magnetic order in half, and typically differed by a factor of two in the rest."}, "notes": ["Its molecules, chains or layers are only weakly bound to one another, so the modulus, and any slope per GPa, is rough.", "The values leave out spin–orbit coupling.", "The remaining notes are on the crystal's structure and ground state.", "r²SCAN+rVV10 can give a metal moments that are too large, or that the real one lacks, and can choose the wrong order."], "structure": {"cell": {"a": 5.559, "b": 4.017, "c": 6.85, "beta": 90.1}, "sites": [["Pd", "1a", 0, 0, 0], ["Cr", "1f", 0, 0.5, 0.5], ["Te", "2m", 0.2645, 0, 0.6614], ["Te", "2n", 0.2477, 0.5, 0.1637]], "relaxed_in": "r²SCAN+rVV10", "starting_structure": "a calculated one, made by putting other elements into a structure from the Materials Project or the Crystallography Open Database and relaxing it with the learned potential PET-OMat"}, "values": {"log_moment_slope_with_log_volume": 0.36, "hydrostatic_bulk_modulus_GPa": 43.2}, "ground_state": {"method": "r²SCAN+rVV10", "program": "dft", "energy_above_hull_meV_per_atom": 14, "magnetic_order": "antiferromagnetic"}, "notes_on_the_results": {"notes": ["With 2% less and more volume (steps of 0.02 in ln V), and the shape and atoms relaxed, in the same magnetic order, the pressure changes by +0.93 and −0.80 GPa, which is a bulk modulus of 43.2 GPa. Each 1% of volume changes a by 0.68%, b by 0.21% and c by 0.11%, and the angles too.", "The integral of the spin density's size, which is 0.68 μB per atom, changes by −0.74% when squeezed and by +0.71% when stretched, so d ln m/d ln V is 0.36."]}, "run_times": {"this_property": ["r²SCAN+rVV10 relaxation in a fixed cell, 9 runs (12 atoms, 294 k-points, spin-polarised): from 40 s (2 steps) to 91 s (4 steps) on 16 vCPUs, summing to 9.4 min."]}}